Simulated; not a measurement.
{"property": "capture of carriers at a defect's level", "host": "monoclinic HfO₂", "formula": "HfO2", "space_group": "P2_1/c", "defect": "In on a site of Hf next to N on a site of O", "symbol": "In_Hf–N_O", "level": "(+2/+1)", "lies_on": "site 2 of O's 2 kinds (3 Hf at a mean 2.08 Å in the crystal)", "method": "Every value is calculated by DFT, and not measured, in our plane-wave PAW DFT code. Each is under its method's name: the screened hybrid HSE06; DD-r²SCAN, which is r²SCAN with a share of 1/ε∞ = 0.22 of unscreened exact exchange; the middle-range hybrid HISS; or plain r²SCAN, whose gap is too narrow. The cell has 144 sites, on r²SCAN's lattice, with one mean-value k-point and smooth cutoffs centred on 510 eV (HSE06 and HISS) and 540 eV (DD-r²SCAN and r²SCAN). Each charge's start came from a search of many sites, shapes and spins in r²SCAN and HSE06, on an earlier build. HSE06 relaxed those starts. To find two states that a downhill path joins, one charge's structure is then given the other charge and relaxed. Each method relaxed both states at those spins, and followed each along the line through the minima, with closed shells kept unpolarised. Lower electronic states were searched for at both minima's structures, and not at the other points. The points take a looser SCF tolerance than the default, which moved a test's energy by under 0.2 meV. Where the carrier leaves its orbital on the defect, the difference of the two curves is extended as a straight line. Levels have Kumagai and Oba's correction (Phys. Rev. B 89, 195205), and count from that method's own band edges. The ions beyond the cell are added, as a second vibration that a point charge displaces, to the relaxation energies, Huang–Rhys factors, light, barriers and cross-sections. Cross-sections follow Alkauskas, Yan and Van de Walle (Phys. Rev. B 90, 075202), on each method's anharmonic curves. All take HSE06's electron–phonon coupling with the bands within 26 meV of the edge, uncorrected for the cell's charge, and a point charge's Sommerfeld factor at HSE06's harmonic mean mass. That analysis is by our own code. There is no spin–orbit coupling, dispersion term, vibrational entropy or narrowing of the gap by vibrations.", "lab_check": {"result": "This kind missed most of the marks that were set before it was compared with measurements. Only its levels passed. The figures are HSE06's, mostly for Si, Ge and GaN, and no gate oxide or silicon nitride was checked.", "levels": "Passed in HSE06 and DD-r²SCAN, and missed in the other two. 55 of 57 were found, and missed by 0.13 eV on average (10% of the gap), and by up to 0.67. DD-r²SCAN's missed by 0.13, HISS's by 0.18 and r²SCAN's by 0.28. Differences within a host missed by 0.14 eV, which is 90% of their mean size, though those over 0.2 eV had the right sign in 93% of pairs. The only three in oxides (Ga₂O₃ and ZnO) were all about 0.4 eV too shallow (34 to 71% of their depth). HSE06's gaps of GaN and AlN are 8% too narrow, and the other hybrids' 5 to 16% too wide. Oxides' gaps may be further off.", "relaxation_energies": "Missed. 20 were too large by 0.17 eV on average (53% of the measured mean), as an offset and not a factor, and the other hybrids' were larger still. In GaN about 0.07 eV of that comes from how the measured ones are defined. Changes within a host were good to 28%, and those over 0.1 eV had the right sign in 96% of pairs. Ten phonon energies were 37% too low, largely as they leave out the ions beyond the cell.", "light": "Missed. All 16 energies were too low, by 0.45 eV on average (17%; DD-r²SCAN's missed by 12% and HISS's by 11%) and by up to 1.3 in ZnO, though changes over 0.2 eV within a host all had the right sign. Ten widths in GaN were within 11% on average, but their order was unreliable.", "cross_sections": "Missed badly. 30 of 44 got a value. The 16 that release under three times their relaxation energy were off by a median factor of 10, and by up to 10⁵. The other 14 were off by a median factor of about 6,000, and by up to 10¹⁰ or more, nearly all too low, as were all 7 at attractive centres.", "barriers": "Missed. The cross-sections' own had a value for only 11, which missed by 0.02 eV on average, or as much as their size. Of the 16 classical barriers on the curves, 8 were under 0.1 eV, and the rest were 0.12 to 2.3 eV. So a high barrier or a small cross-section here doesn't show that the real capture is slow."}, "known_error": "A random sample, of 69 levels of 25 defects, was repeated in HSE06 in a cell about twice as large, at one k-point. In gaps over 2 eV the levels moved by 0.3% of the gap on average, the relaxation energies by 1.5% of their mean and the barriers by 5% of theirs. In narrower gaps those were 1.3%, 7% and 27%, the last mostly in a few cases. Cross-sections typically moved under twofold, but at worst by over 10⁵ (in Ge). By the later, fuller set of those repeats, about one in nine distances between the minima, and one in seven Huang–Rhys factors, moved by 10% or more. Searching 26 crossings in all coordinates changed their barriers by about 20% of their mean, and lowered 5 by over 0.1 eV. In a small cell, VASP's HSE06 repeated 172 sums of the two relaxation energies to 0.3% of their mean in the wider gaps, and to 0.5% in the narrower. In one more it ended in another electronic state, and was 55% higher. A barrier that rests on an extended curve is rough. Searching 61 defects again, with three times the random moves, found a lower state at 7 of their 183 stable charges (4%).", "definitions": "Q is the mass-weighted distance along the straight line from the higher charge's minimum (x = 0) to the lower's (x = 1). A charge's relaxation energy is its energy at the other's structure above its own minimum. Its phonon energy is from the cell's curvature along Q about that minimum, and its Huang–Rhys factor counts the phonons in its relaxation. A barrier on the curves is the least classical energy at which the two states meet, with the carrier at its band's edge. Tunnelling or a crossing off the line can make a real activation energy far lower, and a repulsive centre's field adds to it. Marcus's is (released − λ)²/4λ, for the mean relaxation energy λ, where the two are within twofold. A capture is inverted if it releases more than the final charge's relaxation energy. Light's energies are vertical ones, between the level and that band's edge. They're given where they lie in the gap and both charges keep the carrier on the defect, and don't show that it glows. A width is at half height, for a Gaussian. It takes one vibration along the line for all those in the cell, and so is narrower than they would give wherever soft and stiff ones both take part. A cross-section is for direct capture by many phonons alone, into one final structure, and is the coefficient over √(3kT/m), with the density-of-states mass. It leaves out capture through excited or hydrogen-like states, other vibrations, Auger capture and light, so a real one can be far larger. The carrier is taken to be in its band, though many oxides trap holes by themselves. A host's atom between the sites, with an empty site beside it, has sometimes just swung aside by about 1 Å, with its bonds whole. A small v is a vacancy.", "notes_with_values_in_HSE06_unless_they_name_another_method": ["In this host HSE06 traps a hole with no defect, about 0.11 eV from its band's edge. So a defect binds one only by as much as its level is deeper than that.", "Some of these results are doubtful; see the notes after them."], "band_gap_eV": {"HSE06": 5.72, "DD-r²SCAN": 6.58, "HISS": 6.58, "r²SCAN": 4.59}, "level_above_valence_band_eV": {"HSE06": 4.72, "DD-r²SCAN": 5.18, "HISS": 5.42, "r²SCAN": 0.86}, "distance_between_the_minima_u½Å": {"HSE06": 3.77, "DD-r²SCAN": 3.88, "HISS": 3.96, "r²SCAN": 5.04}, "longest_move_of_an_atom_Å": {"HSE06": 0.21, "DD-r²SCAN": 0.21, "HISS": 0.21, "r²SCAN": 0.73}, "part_of_each_relaxation_energy_from_ions_beyond_the_cell_eV": 0.28, "states": [{"charge": 2, "net_spin_μB": 0, "structure_in_HSE06": "One In lies on a 7-fold site of Hf, with 6 O at 2.06 to 2.23 Å. One O lies between the sites, with 1 N at 1.42 Å, 1 Hf at 2.20 Å, 1 In at 2.23 Å and 5 O at 2.36 to 2.83 Å. One N lies 0.95 Å from a 3-fold site of O, with 2 O at 1.42 to 1.47 Å and 2 Hf at 2.17 to 2.37 Å. A 3-fold site of O is empty, 2.17 Å from the In, 1.09 Å from the O and 2.48 Å from the N.", "relaxation_energy_eV": {"HSE06": 1.33, "DD-r²SCAN": 1.41, "HISS": 1.5, "r²SCAN": 1.33}, "phonon_energy_meV": {"HSE06": 25, "DD-r²SCAN": 26, "HISS": 26, "r²SCAN": 51}, "Huang_Rhys_factor": {"HSE06": 45.0, "DD-r²SCAN": 48.0, "HISS": 50.0, "r²SCAN": 24.0}}, {"charge": 1, "net_spin_μB": 1, "structure_in_HSE06": "One In lies on a 7-fold site of Hf, with 6 O at 2.07 to 2.26 Å. One O lies between the sites, with 1 N at 1.41 Å, 1 In at 2.19 Å, 2 Hf at 2.20 to 2.77 Å and 5 O at 2.32 to 2.79 Å. One N lies 0.92 Å from a 3-fold site of O, with 2 O at 1.41 to 1.47 Å and 2 Hf at 2.14 to 2.34 Å. A 3-fold site of O is empty, 2.08 Å from the In, 1.29 Å from the O and 2.66 Å from the N.", "relaxation_is_a_rough_one_from_an_extended_curve_in": "r²SCAN", "relaxation_energy_eV": {"HSE06": 0.95, "DD-r²SCAN": 1.04, "HISS": 1.12, "r²SCAN": 4.0}, "phonon_energy_meV": {"HSE06": 23, "DD-r²SCAN": 23, "HISS": 24, "r²SCAN": 32}, "Huang_Rhys_factor": {"HSE06": 32.0, "DD-r²SCAN": 36.0, "HISS": 38.0, "r²SCAN": 120.0}}], "electron_capture": {"reaction": "In_Hf–N_O(+2) + e⁻ → In_Hf–N_O(+1)", "centre": "attractive", "energy_released_eV": {"HSE06": 1.0, "DD-r²SCAN": 1.4, "HISS": 1.15, "r²SCAN": 3.72}, "barrier_rests_on_an_extended_curve_in": "HSE06, DD-r²SCAN, HISS and r²SCAN", "barrier_on_the_curves_eV": {"HSE06": 0.0, "DD-r²SCAN": 0.02, "HISS": 0.0, "r²SCAN": 0.01}, "Marcus's_barrier_eV": {"HSE06": 0.0, "DD-r²SCAN": 0.01, "HISS": 0.0}, "emitted_light_eV": {"DD-r²SCAN": 0.36}, "absorbed_light_that_frees_the_carrier_eV": {"HSE06": 2.33, "DD-r²SCAN": 2.81, "HISS": 2.65}, "doubts_on_the_cross_section": "The coupling along the line is very weak, as it is where symmetry forbids it, so other vibrations, or a band just past the edge, may carry the capture. An attractive centre often captures much faster through its hydrogen-like states.", "direct_multiphonon_cross_section_at_300_K_cm²": {"HSE06": 5.4e-15, "DD-r²SCAN": 3.3e-15, "HISS": 5.4e-15}, "its_range_among_the_hybrids_in_decades": 0.2, "in_HSE06": {"coupling_eV_per_u½Å": 0.0025, "coupling_taken_at": "In_Hf–N_O(+1)", "Sommerfeld_factor_at_300_K": 21.0, "coefficient_at_300_K_cm³_per_s": 5e-08, "cross_section_cm²": {"150 K": 1.2e-14, "450 K": 3.1e-15}, "its_activation_energy_near_300_K_eV": -0.03}}, "hole_capture": {"reaction": "In_Hf–N_O(+1) + h⁺ → In_Hf–N_O(+2)", "centre": "repulsive", "energy_released_eV": {"HSE06": 4.72, "DD-r²SCAN": 5.18, "HISS": 5.42, "r²SCAN": 0.86}, "barrier_on_the_curves_eV": {"DD-r²SCAN": "over 2.5", "HISS": "over 2.5"}, "Marcus's_barrier_eV": {"HSE06": "over 2.5", "DD-r²SCAN": "over 2.5", "HISS": "over 2.5"}, "emitted_light_eV": {"HSE06": 3.39, "DD-r²SCAN": 3.77, "HISS": 3.92}, "its_width_at_0_K_eV": {"HSE06": 0.53, "DD-r²SCAN": 0.54, "HISS": 0.55}, "absorbed_light_that_frees_the_carrier_eV": {"HSE06": 5.67, "DD-r²SCAN": 6.22, "HISS": 6.54}, "doubts_on_the_cross_section": "In HSE06 the capture releases over three times its relaxation energy, where one vibration gives far too little, and other routes usually take over.", "direct_multiphonon_cross_section_at_300_K_cm²": {"HSE06": "under 1e-24", "DD-r²SCAN": "under 1e-24", "HISS": "under 1e-24"}, "in_HSE06": {"coupling_eV_per_u½Å": 0.0087, "coupling_taken_at": "In_Hf–N_O(+1)", "Sommerfeld_factor_at_300_K": 0.0014}}, "agreement_between_methods": {"the_level_lies": {"in the gap's upper half": "HSE06, DD-r²SCAN and HISS", "in the gap's lower half": "r²SCAN"}, "the_lower_barrier_on_the_curves_is": {"the electron's": "HSE06, DD-r²SCAN, HISS and r²SCAN"}, "the_electron's_capture_is": {"inverted": "HSE06, DD-r²SCAN and HISS", "not inverted": "r²SCAN"}, "the_hole's_capture_is": {"inverted": "HSE06, DD-r²SCAN and HISS", "not inverted": "r²SCAN"}, "range_of_λ_among_the_hybrids_as_percent_of_its_mean": 14}, "atoms_in_HSE06": {"orbital_that_takes_the_carrier": "By Löwdin's projections at x = 0.5 and one k-point, which can make like atoms differ, it has 29% on Hf3 (mostly d), 27% on Hf1 (mostly d), 6% on In1 (mostly p) and 6% on N1 (mostly p), and 4% on the half of the atoms that is furthest from the defect.", "bonds_and_near_distances_that_change_most_Å_from_+2_to_+1": ["Hf1–Hf3 3.58 → 3.33", "Hf1–O9 2.142 → 2.308", "Hf2–O1 2.929 → 2.772", "Hf5–O2 2.424 → 2.311", "Hf1–N1 3.018 → 3.113", "Hf6–O8 2.147 → 2.058", "Hf1–O10 2.120 → 2.206"], "columns": "atom | place at x = 0, in Å from the defect's middle | move to x = 1, in Å | moments at x = 0 and 1, in μB | Bader charges likewise", "nearest_atoms": ["In1 | -0.93 -1.27 -0.39 | 0.05 0.06 -0.05 | 0.00 0.07 | 2.02 1.98", "O1 | 0.28 0.56 0.02 | -0.04 -0.01 0.20 | 0.00 0.06 | -0.90 -0.91", "N1 | 0.34 0.33 1.42 | 0.00 -0.02 0.19 | 0.00 0.04 | -0.28 -0.30", "O2 | 0.57 1.60 2.12 | 0.00 0.02 0.13 | 0.00 0.01 | -0.95 -0.96", "O3 | 0.90 -2.13 0.01 | 0.01 -0.01 0.01 | 0.00 0.01 | -1.33 -1.34", "O4 | -1.58 -2.65 -1.82 | 0.02 0.00 -0.01 | 0.00 0.00 | -1.38 -1.38", "Hf1 | 2.13 1.50 -0.70 | -0.15 -0.07 -0.09 | 0.00 0.28 | 2.77 2.59", "Hf2 | -1.52 1.04 2.28 | -0.01 0.01 0.01 | 0.00 0.00 | 2.70 2.69", "O5 | -1.99 -2.72 0.88 | 0.02 0.01 -0.02 | 0.00 0.00 | -1.39 -1.39", "O6 | -1.84 -0.04 -1.99 | -0.09 -0.01 -0.01 | 0.00 0.03 | -1.39 -1.40", "O7 | -2.40 -0.05 0.71 | 0.00 0.01 0.01 | 0.00 0.00 | -1.38 -1.39", "Hf3 | -0.50 1.11 -3.09 | 0.06 -0.05 0.05 | 0.00 0.30 | 2.75 2.50", "Hf4 | 1.71 -1.56 1.84 | 0.02 0.01 0.01 | 0.00 0.01 | 2.74 2.73", "O8 | 1.24 2.00 -2.55 | 0.05 0.07 -0.13 | 0.00 0.03 | -1.37 -1.39", "Hf5 | 1.18 1.35 4.45 | 0.00 0.02 0.02 | 0.00 0.00 | 2.77 2.77", "O9 | 3.22 2.51 0.84 | -0.03 -0.01 0.01 | 0.00 0.01 | -1.40 -1.40", "O10 | 3.61 2.59 -1.76 | -0.02 -0.02 0.00 | 0.00 0.00 | -1.40 -1.41", "Hf6 | 2.44 3.59 -3.36 | 0.02 0.02 -0.02 | 0.00 0.01 | 2.79 2.77"]}, "curves_in_HSE06": {"columns": "x | Q in u½Å | the cell's energy in eV above its own minimum, of In_Hf–N_O(+2) | of In_Hf–N_O(+1). Brackets mark a point that the curve leaves out, as one charge's electrons are changing their state there or before it, and a dash one that wasn't obtained.", "points": ["-1.49 | -5.62 | 2.611 | –", "-1.11 | -4.18 | 1.409 | –", "-0.73 | -2.77 | 0.607 | –", "-0.36 | -1.36 | 0.145 | (0.914)", "0.00 | 0.00 | 0.000 | (0.663)", "0.25 | 0.94 | 0.067 | 0.432", "0.50 | 1.88 | 0.266 | 0.207", "0.75 | 2.83 | 0.593 | 0.054", "1.00 | 3.77 | 1.047 | 0.000", "1.41 | 5.30 | 2.046 | 0.156", "1.79 | 6.75 | 3.287 | 0.613", "2.18 | 8.22 | 4.831 | 1.410", "2.58 | 9.74 | 6.717 | 2.608"]}, "host_crystal": {"primitive_cell_Å": ["5.1136 0.0000 -0.0068", "0.0000 5.1816 0.0000", "-0.8647 0.0000 5.2237"], "supercell_matrix": [[-1, 2, -1], [1, 2, 1], [2, -1, -1]], "nearest_image_Å": 12.4, "means_over_directions_in_r²SCAN": {"optical_permittivity": 4.55, "static_permittivity": 17.6, "mean_longitudinal_optical_phonon_meV": 83}, "masses_of_one_band_and_valley_in_HSE06": {"electron": {"density_of_states": 1.6, "harmonic_mean": 1.3}, "hole": {"density_of_states": 3.1, "harmonic_mean": 2.7}}}, "notes_on_the_results": {"notes_with_values_in_HSE06_unless_they_name_another_method": ["In_Hf–N_O(+2) is never the lowest charge (a negative U), by at least 0.03 eV: +3 and +1 are equal at 1.61 eV from the valence band's edge.", "At the other charge's structure In_Hf–N_O(+2) has a lower electronic state than the one whose values are given: by 0.24 eV in r²SCAN (net spin 2 μB).", "This In_Hf–N_O(+1) lies 3.14 eV above the lowest that was found at that charge, and so is metastable. The level between the two charges' lowest states is at 1.58 eV from the valence band's edge.", "In HSE06, DD-r²SCAN and HISS the carrier changes its orbital on the defect between the minima. The curves keep to one orbital, so barriers beyond that change are less sure.", "In r²SCAN an atom ended over 0.25 Å from its start, so the values are for another structure than HSE06's.", "In r²SCAN an atom moves by over 0.6 Å, so one straight vibration describes the change only roughly."]}, "run_times": ["HSE06 relaxation and search for lower electronic states in our DFT code, 4 runs (144 atoms): 33 to 56 s each on one H100.", "HSE06 in our DFT code: both charges' relaxations, the points of both curves, and the searches for lower electronic states (144 atoms): 255 s on one H100.", "HSE06 relaxation of the perfect supercell, and band edges in the primitive cell, in our DFT code (144 atoms): 19 s on one H200.", "HSE06 electron–phonon couplings with the band edges in our DFT code (144 atoms): 152 s on one H100.", "DD-r²SCAN in our DFT code: both charges' relaxations, the points of both curves, and the searches for lower electronic states (144 atoms): 271 s on one H100.", "DD-r²SCAN relaxation of the perfect supercell, and band edges in the primitive cell, in our DFT code (144 atoms): 17 s on one H200.", "HISS in our DFT code: both charges' relaxations, the points of both curves, and the searches for lower electronic states (144 atoms): 385 s on one H100.", "HISS relaxation of the perfect supercell, and band edges in the primitive cell, in our DFT code (144 atoms): 49 s on one H200.", "r²SCAN in our DFT code: both charges' relaxations, the points of both curves, and the searches for lower electronic states (144 atoms): 1,940 s on 32 vCPUs (AMD EPYC 9755).", "r²SCAN relaxation of the perfect supercell, and band edges in the primitive cell, in our DFT code (144 atoms): 20 s on 32 vCPUs (AMD EPYC)."]}